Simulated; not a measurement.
{"fragment": "cyclo[C(C(CH3)2)CHCHC(CH2)CHCH]", "formula": "C10H12", "face": "Ru(0001)", "about": "Part of a network of reactions for the thermal atomic layer deposition of Ru on itself. The slab was cut from the crystal at rev-vdW-DF2's lattice (a = 2.711, c = 4.276 Å), and is 6.4 Å thick, with its lowest 50% of atoms held. In rev-vdW-DF2's tests of this slab with Cl, CO and an adatom, a finer k-mesh than the energies' moved an energy of adsorption by up to 0.01 eV (0.5%), a wider cell (where the site was the same) by 0.01 eV (0.6%), and more held layers by 0.07 eV (3.3%), where the percentages are of those energies' mean size.", "method": "Plane-wave PAW DFT. rev-vdW-DF2 made the structures and vibrations, from starts that learned potentials proposed, and r²SCAN+rVV10, optB88-vdW and RPBE are single points on those structures. optB88-vdW is close kin to rev-vdW-DF2, so their agreement shows little, and RPBE has no dispersion, so it binds large fragments too weakly. A star marks what is adsorbed. Each fragment is alone in its cell on a clean face, where a film that grows is crowded and rough. Energies are electronic, with no zero-point energy unless they say so. The slab is Ru100, with its lowest 50 atoms held, in a cell of 1.59 nm² by 22.5 Å, with a dipole correction. Its k-mesh is 2×2 shifted for structures and 3×3 shifted for energies, which are extrapolated from a Gaussian smearing of 0.2 eV. Each energy had a search for lower electronic states. rev-vdW-DF2's also tested for a magnet, and the other methods have spin only where it found one. Free molecules and solids were relaxed in rev-vdW-DF2 too, in cells and meshes of their own, and each method has one cutoff for them and the slab. Atoms count as bonded within 1.22 times the sum of their covalent radii plus 0.1 Å, and hollows of different stacking aren't told apart. Wavenumbers are with the slab held still, so by the reduced mass the stretch of a bond to one of its atoms is too low, by up to about half where that atom is much the lighter.", "search": "The learned potential PET-MAD relaxed 112 starts, which were made by docking it at random sites. It then tried 96 changes to the lowest. Another learned potential relaxed 144 more starts. DFT relaxed 3 of the proposed structures.", "known_errors": ["Against 9 binding energies of H, O and small molecules on Ru, Rh and Ir, derived from measurements, the mean absolute error was 0.33 eV (29% of the mean size) in rev-vdW-DF2, 0.49 (43%) in r²SCAN+rVV10, 0.33 (29%) in optB88-vdW and 0.29 (25%) in RPBE. In rev-vdW-DF2, all of them were too strong. RPBE's error is mostly that of NH₃ and two alkanes, which it binds too weakly or not at all. In rev-vdW-DF2, 7 differences between them of over 0.2 eV (0.61 on average) were 25% off, and 100% had the right sign. So rev-vdW-DF2 missed our pass mark (0.2 eV and 25%, with differences under 50% off and 85% right in sign). Trends between faces are barely tested. No measured case had a halogen, a precursor or a large ligand, or was on Mo or a compound.", "A random 75 early fragments were searched again, about three times as hard and from another seed. In rev-vdW-DF2 that found a state over 0.1 eV lower (3% of a mean formation energy) in 6 of them, by at most 0.8 eV. The larger ones among them had had about 50 to 65 starts on PET-MAD, where later ones have 112."], "first_starts_that_became_something_else_on_PET-MAD": {"cyclo[C(C(CH3)2)CCHC(CH2)CHCH]* + H*": 5, "cyclo[C(C(CH3)2)CHCC(CH2)CHCH]* + H*": 3, "cyclo[C(C(CH3)2)CHCHCCH2CHCH]*": 1, "cyclo[C(C(CH3)2)CHCHC(CH)CHCH]* + H*": 1}, "adsorption_energy_eV": {"reaction": "cyclo[C(C(CH3)2)CHCHC(CH2)CHCH](g) → cyclo[C(C(CH3)2)CHCHC(CH2)CHCH]*", "rev-vdW-DF2": -4.46, "r²SCAN+rVV10": -5.11, "optB88-vdW": -4.12, "RPBE": -1.54, "range": "3.57 eV, 94% of their mean size (0.99 eV without RPBE)", "signs": "agree"}, "formation_energy_eV": {"reaction": "10 CH4(g) → cyclo[C(C(CH3)2)CHCHC(CH2)CHCH]* + 14 H2(g)", "rev-vdW-DF2": 6.28, "r²SCAN+rVV10": 7.06, "optB88-vdW": 6.51, "RPBE": 10.5, "range": "4.22 eV, 56% of their mean size (0.78 eV without RPBE)", "signs": "agree"}, "desorption": {"about": "Whole, by detailed balance with an ideal gas, assuming that every collision sticks with no barrier, on 15 sites a nm². It may react sooner. The adsorbate's atoms vibrate harmonically on a rigid slab, with imaginary modes and those under 50 cm⁻¹ raised to that, which understates the entropy of what is loosely bound.", "°C": [200, 300, 400], "rev-vdW-DF2_zero_point_change_on_adsorbing_eV": -0.08, "free_energy_of_adsorption_at_10_Pa_eV": {"rev-vdW-DF2": [-2.95, -2.62, -2.29], "r²SCAN+rVV10": [-3.6, -3.27, -2.94], "optB88-vdW": [-2.61, -2.28, -1.95], "RPBE": [-0.03, 0.3, 0.63]}, "log10_rate_constant_per_s": {"rev-vdW-DF2": [-27.6, -19.2, -13.4], "r²SCAN+rVV10": [-34.5, -24.9, -18.2], "optB88-vdW": [-24.0, -16.2, -10.8], "RPBE": [3.5, 6.5, 8.5], "range": [38.0, 31.4, 26.7], "range_without_RPBE": [10.5, 8.7, 7.4]}}, "in_rev-vdW-DF2": {"bonded": "C to 1 Ru (×7)", "bonds_to_the_slab_Å": {"C1–Ru(s)": [2.3], "C4–Ru(s)": [2.1], "C5–Ru(s)": [2.5], "C7–Ru(s)": [2.16], "C10–Ru(s)": [2.22], "C19–Ru(s)": [2.16], "C21–Ru(s)": [2.51]}, "own_bonds_Å": {"C1–C4": 1.47, "C4–C5": 1.45, "C5–C7": 1.44, "C7–C9": 1.46, "C9–C10": 1.47, "C10–C11": 1.52, "C10–C15": 1.52, "C9–C19": 1.46, "C4–C21": 1.45, "C19–C21": 1.44}, "bader_charge_e": -0.64, "bader_charges_e": {"C1": -0.23, "C4": -0.09, "C5": -0.12, "C7": -0.12, "C9": -0.06, "C10": -0.09, "C11": 0.02, "C15": 0.02, "C19": -0.12, "C21": -0.12}, "work_function_eV": {"clean": 5.29, "with_it": 4.38}, "d_band_centre_of_the_bonded_atoms_when_clean_eV": -1.46, "largest_move_of_a_slab_atom_Å": 0.08, "wavenumbers_cm-1": "64 74 102 183 194 214 257 269 283 298 308 345 364 371 442 444 490 491 571 591 635 644 656 742 757 783 829 832 865 913 937 952 954 971 1026 1038 1049 1110 1140 1159 1232 1262 1281 1329 1337 1339 1355 1378 1382 1395 1410 1412 1423 1432 2840 2845 2853 2891 2895 2913 2942 2945 2964 2966 3083 3085", "poses_and_their_eV_above_it_on_the_structures_mesh": [["C to 1 Ru (×7)", 0.0], ["C to 1 Ru (×6); C to 2 Ru", 0.31]], "structure_Å": "C1 0.00 0.00 1.91; H2 0.91 0.52 2.27; H3 -0.91 0.52 2.27; C4 0.00 -1.46 2.08; C5 1.23 -2.22 2.07; H6 2.16 -1.68 2.33; C7 1.24 -3.65 2.18; H8 2.13 -4.11 2.62; C9 -0.01 -4.41 2.17; C10 -0.01 -5.87 2.29; C11 -1.26 -6.50 2.89; H12 -1.22 -7.59 2.79; H13 -1.35 -6.26 3.97; H14 -2.20 -6.17 2.41; C15 1.23 -6.50 2.90; H16 1.31 -6.26 3.98; H17 1.19 -7.60 2.80; H18 2.18 -6.18 2.42; C19 -1.25 -3.65 2.18; H20 -2.14 -4.11 2.62; C21 -1.24 -2.21 2.07; H22 -2.16 -1.68 2.33; Ru(s) -0.01 -1.26 -0.01; Ru(s) 1.40 -3.66 0.03; Ru(s) -0.01 -6.02 0.08; Ru(s) -1.41 -3.66 0.03"}, "run_times": ["a search for a fragment's poses with the learned potential PET-MAD (122 atoms): 901 s on 16 vCPUs (AMD EPYC).", "relaxations with a learned potential, and not DFT (122 atoms): 26 s on one shared H100.", "rev-vdW-DF2 relaxation of a slab, 4 runs (100 to 122 atoms): 82 to 312 s each on 16 vCPUs (AMD EPYC).", "rev-vdW-DF2 single point on a slab, with a search for lower electronic states, 3 runs (100 to 122 atoms): 38 to 968 s each on 16 vCPUs (AMD EPYC).", "r²SCAN+rVV10 single point on a slab, with a search for lower electronic states, 2 runs (100 to 122 atoms): 295 to 412 s each on 16 vCPUs (AMD EPYC).", "optB88-vdW single point on a slab, with a search for lower electronic states, 2 runs (100 to 122 atoms): 97 to 138 s each on 16 vCPUs (AMD EPYC).", "RPBE single point on a slab, with a search for lower electronic states, 2 runs (100 to 122 atoms): 71 to 100 s each on 16 vCPUs (AMD EPYC).", "rev-vdW-DF2 force constants of an adsorbate by finite differences in the DFT code, 4 runs (122 atoms): 1,192 to 1,537 s each on 16 vCPUs (AMD EPYC)."]}